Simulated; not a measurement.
{"formula": "BaSr2Ca", "space_group": "Pmmm", "property": "relaxed structure and formation energy", "method": {"name": "r²SCAN", "program": "dft", "known_error": "On alloys and other crystals with few anions or none in our tests, it missed measured formation enthalpies by 0.05 eV per atom and volumes by 1.5% on average. Its competing phases and elements may have used any of our builds. Put on one zero, their energies agreed within 0.13 meV per atom in nine of ten, but about one magnetic run in fifty ended in another state."}, "notes": ["DFT took every step of the relaxation. No distortion of lower symmetry was looked for, except any that an order of spins or orbitals brings, so the crystal may be unstable against one.", "The hull is built from a list of measured and predicted phases of these elements, in the same method. Most of those were relaxed by a learned potential and then loosely by DFT, which in a few left the potential's cell as it was.", "The states at the Fermi level are averaged over about 0.1 eV.", "The formation energy is relative to bcc Ba, fcc Sr (ferromagnetic in r²SCAN, unlike the real metal; the moments lower that metal by about 8 meV per Sr atom) and fcc Ca."], "caution": "Some of these results are doubtful; see the notes after them.", "structure": {"cell": {"a": 4.621, "b": 5.229, "c": 9.141}, "sites": [["Ba", "1a", 0, 0, 0], ["Sr", "2t", 0.5, 0.5, 0.2684], ["Ca", "1c", 0, 0, 0.5]], "relaxed_in": "r²SCAN", "before_relaxation": {"source": "a calculated one from the Alexandria database", "space_group": "P4/mmm", "cell": {"a": 4.829, "c": 9.13}, "sites": [["Ba", "1a", 0, 0, 0], ["Sr", "2h", 0.5, 0.5, 0.2692], ["Ca", "1b", 0, 0, 0.5]]}}, "values": {"formation_energy_eV_per_atom": 0.02, "energy_above_hull_meV_per_atom": 34, "cohesive_energy_eV_per_atom": 1.91, "band_gap_eV": 0.0, "states_at_fermi_level_per_eV_per_atom": 0.84, "unenhanced_sommerfeld_coefficient_mJ_per_K2_per_mol_of_atoms": 1.98, "density_g_per_cm3": 2.65, "volume_Å3_per_atom": 55.22, "magnetic_order": "antiferromagnetic", "kind_of_order_is_decided_in_this_method": true, "net_moment_μB_per_formula_unit": 0.0, "dimensions_of_bonding": 3, "is_polar": false, "nearest_neighbours_Å": {"Sr–Ca": 4.08, "Ba–Sr": 4.27}, "neighbours": {"Ba": "8 Sr at 4.27 Å, 2 Ca at 4.57 Å and 2 Ba at 4.62 Å", "Sr": "4 Ca at 4.08 Å, 3 Sr (1 at 4.23 and 2 at 4.62 Å) and 4 Ba at 4.27 Å", "Ca": "8 Sr at 4.08 Å and 2 Ba at 4.57 Å"}, "lowest_mixture_of_other_formulas": [{"formula": "Sr2Ca", "space_group": "P-3m1", "share_of_atoms": 0.692, "formation_energy_eV_per_atom": -0.01, "structure_is_from": "our own calculations"}, {"formula": "Ba13Sr2", "space_group": "P-1", "share_of_atoms": 0.288, "formation_energy_eV_per_atom": -0.022, "structure_is_from": "Alexandria"}, {"formula": "Ca", "share_of_atoms": 0.019}], "energy_above_that_mixture_meV_per_atom": 34}, "notes_on_the_results": {"notes": ["The crystal's relaxation began in space group P4/mmm with 4 atoms in the primitive cell, and didn't keep that symmetry.", "Started from a learned potential's guess instead, DFT relaxes the crystal into another form, which isn't clearly lower.", "Another structure of this formula, one from the Materials Project in space group Fm-3m, lies 6 meV per atom below the crystal. That structure has a formation energy of 0.014 eV per atom and 53.8 Å³ per atom, and is listed with 4 atoms in its primitive cell. On its own mesh of k-points, that structure's gap is zero in r²SCAN.", "Only some starts reach its moments, and DFT often gives such a metal moments that the real one lacks, so this one's may not be real."]}, "run_times": {"relaxation_and_ground_state": ["The learned potential PET-MAD, first guess at the structure, which DFT may not use (4 atoms): 11 s on 4 vCPUs (AMD EPYC).", "r²SCAN single point, 18 runs: from 6 s (4 atoms, 150 k-points, light settings) to 56 s (8 atoms, 72 k-points, spin-polarised, light settings) on 4 vCPUs (Intel Xeon), summing to 6.5 min.", "r²SCAN relaxation, 6 runs (4 atoms): from 9 s (192 k-points, 2 steps) to 43 s (64 k-points, spin-polarised, 5 steps) on 4 vCPUs (Intel Xeon), summing to 2.8 min.", "r²SCAN relaxation, 5 runs: from 8 s (4 atoms, 968 k-points, 5 steps) to 2.0 min (8 atoms, 210 k-points, spin-polarised, 8 steps) on 16 vCPUs, summing to 4.0 min.", "r²SCAN single point with band energies (8 atoms, 210 k-points, bands at 106 k-points, spin-polarised): 17 s on 16 vCPUs (AMD EPYC).", "Together these used 1.8 vCPU-hours."]}}